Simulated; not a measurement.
{"material": "amorphous Si₈₇B₁₃ oxynitride with 31% N", "family": "silicate glasses and oxynitrides", "design": {"base": "Si", "second": "B", "second_percent": 13, "third": null, "third_percent": 0, "fourth": null, "fourth_percent": 0, "nitrogen": 31}, "nominal_atomic_percent": {"B": 4.86, "N": 19.41, "O": 43.21, "Si": 32.52}, "method": "One cell of this glass, which learned potentials quenched from the melt and DFT then relaxed. One cell's values scatter about the glass's. Springs kept the hot anions from pairing. So fast a quench leaves more disorder than a real glass has, and the composition may really crystallise or unmix. VASP then calculated the cells in r²SCAN+rVV10 at one k-point, without spin. A learned potential proposes how the ions follow a strain or a field, and directions in which it slides are pinned. That can leave one cell's modulus a fifth too high. The moduli are Voigt's averages, an upper bound. Neighbours are counted within 1.32 times the cation's usual distance to its three nearest anions, and their means are over the cations. The mean bond length averages each kind of bond's median. The formation energy is from the elements' crystals and molecules, with no correction. The electrons' responses are plain r²SCAN's. The spectrum is of independent electrons on a finer mesh, with the empty bands raised by HSE06's shift. Tauc's line is fitted where α is 30,000 to 200,000 per cm, and no gap is given where it ends well below the cells' lowest transitions. The index is at 633 nm, from ε∞ in a finite field, with that spectrum's dispersion.", "check_against_measurements": {"summary": "Against measurements on dense films and bulk glasses of oxides and oxynitrides, this method's mean error, and its root-mean-square error in a change, were: density 1% low and 5% (45 cases); Young's modulus 18% low and 21% (29 cases); index 1% high and 3% (34 cases); dielectric constant κ 3% low and 37% (76 cases); Tauc gap 13% low and 23% (31 cases, and 1 with no value). Over amorphous materials of all sorts, they were 1% high and 2% for 50 bond lengths, and 1% high and 13% for 53 coordination numbers. No formation energy or thermal conductivity was compared.", "properties": {"density": {"bar": "met", "least_change_taken_as_resolved": "12%"}, "Young's modulus": {"bar": "missed, with an error in a change of 21% (23% among films), against a bar of 11% and 64% for predicting no change", "least_change_taken_as_resolved": "26%"}, "refractive index": {"bar": "missed, with an error in a change of 4.1% among films, against a bar of 3.5% and 19% for predicting no change", "least_change_taken_as_resolved": "7%"}, "dielectric constant κ": {"bar": "missed, with an error in a change of 37% (45% among films), against a bar of 15% and 90% for predicting no change", "least_change_taken_as_resolved": "57%"}, "Tauc gap": {"bar": "missed, with an error in a change of 23%, against a bar of 9% and 39% for predicting no change", "least_change_taken_as_resolved": "26%"}, "mean bond length": {"bar": "missed, with an error in a change of 2.7% among films, against a bar of 2% and 22% for predicting no change", "least_change_taken_as_resolved": "4%"}, "mean coordination number": {"bar": "missed, with an error in a change of 13% (15% among films), against a bar of 10% and 69% for predicting no change", "least_change_taken_as_resolved": "17%"}}}, "caution": "Some of these results are doubtful; see the notes after them.", "atoms_in_the_cell": {"B": 5, "N": 19, "O": 43, "Si": 32}, "density_g_per_cm3": 2.423, "youngs_modulus_gpa": 94.006, "mean_coordination": 3.838, "mean_bond_length_angstrom": 1.638, "formation_energy_ev_per_atom": -2.22, "static_dielectric_constant": 4.877, "refractive_index": 1.619, "tauc_gap_ev": 5.563, "bulk_modulus_gpa": 61.78, "shear_modulus_gpa": 37.711, "electronic_dielectric_constant": 2.578, "hse06_gap_between_levels_at_gamma_ev": 4.977, "failures": [], "structure_from_the_learned_potential": {"cubic_cell_side_angstrom": 10.944, "positions_angstrom": {"B": [[8.84, 9.723, 9.0], [3.21, 8.915, 6.738], [1.387, 7.12, 10.021], [0.72, 1.434, 1.232], [9.691, 5.652, 6.118]], "N": [[2.317, 9.495, 7.794], [2.433, 6.319, 3.361], [0.657, 1.77, 2.641], [9.541, 6.818, 5.66], [10.059, 2.073, 8.182], [4.467, 5.655, 8.006], [9.968, 4.397, 6.586], [2.763, 7.326, 9.59], [5.349, 10.258, 3.395], [3.178, 10.308, 10.299], [6.169, 10.205, 10.52], [3.298, 1.126, 7.087], [4.177, 9.723, 6.021], [8.521, 0.668, 6.444], [8.146, 0.704, 1.108], [4.73, 0.768, 1.145], [4.879, 7.897, 3.898], [2.097, 1.603, 0.864], [0.902, 8.503, 10.349]], "O": [[9.88, 10.138, 8.236], [3.913, 2.015, 9.92], [10.71, 1.004, 0.356], [0.017, 2.542, 5.052], [7.596, 0.838, 8.94], [8.911, 10.039, 10.333], [2.57, 3.698, 2.937], [9.68, 4.637, 0.65], [0.307, 7.194, 1.836], [8.998, 2.546, 3.068], [4.486, 8.874, 1.201], [9.36, 4.575, 9.093], [6.365, 1.812, 2.975], [0.597, 3.469, 10.03], [5.937, 1.188, 6.649], [1.567, 4.672, 5.315], [0.595, 8.088, 4.375], [3.123, 7.562, 6.433], [0.103, 4.386, 3.233], [1.326, 3.265, 7.454], [0.572, 6.022, 10.048], [4.662, 5.847, 10.779], [8.616, 7.051, 0.724], [6.462, 2.16, 10.641], [3.59, 1.445, 3.368], [6.87, 8.29, 2.102], [9.116, 8.229, 3.343], [6.927, 4.86, 0.702], [7.74, 9.036, 8.559], [0.559, 0.418, 6.732], [1.857, 8.937, 2.141], [4.322, 5.584, 5.159], [6.835, 9.515, 5.437], [8.236, 0.144, 3.768], [4.982, 5.665, 2.483], [5.392, 7.882, 9.291], [5.348, 10.225, 8.139], [7.653, 3.054, 7.521], [1.526, 1.121, 9.107], [9.54, 9.517, 5.443], [8.172, 5.855, 2.723], [4.676, 3.536, 1.047], [10.353, 9.692, 1.463]], "Si": [[5.02, 0.853, 2.821], [2.378, 2.134, 2.524], [0.655, 2.516, 8.732], [9.943, 8.12, 4.735], [6.202, 9.26, 9.086], [7.333, 1.442, 7.42], [8.366, 5.458, 1.135], [1.641, 4.803, 3.669], [4.956, 2.203, 0.212], [5.298, 9.32, 4.842], [4.336, 6.607, 9.379], [8.203, 10.415, 5.245], [9.156, 3.527, 7.861], [8.227, 7.456, 2.288], [5.334, 5.023, 1.031], [2.703, 1.014, 10.332], [10.533, 4.748, 10.218], [2.01, 0.223, 7.424], [4.649, 0.211, 7.003], [0.588, 8.643, 1.073], [5.409, 8.78, 2.514], [4.629, 10.22, 0.301], [1.381, 7.628, 3.038], [0.536, 3.682, 6.094], [10.551, 2.809, 3.48], [7.919, 1.337, 2.721], [9.564, 10.821, 0.64], [2.36, 9.012, 9.471], [7.163, 0.677, 10.551], [3.957, 6.193, 6.602], [9.986, 0.537, 7.325], [4.165, 6.366, 3.702]]}}, "structure_relaxed_by_dft": {"cubic_cell_side_angstrom": 10.934, "positions_angstrom": {"B": [[8.806, 9.743, 8.975], [3.204, 8.898, 6.731], [1.382, 7.099, 10.011], [0.718, 1.447, 1.233], [9.693, 5.665, 6.143]], "N": [[2.313, 9.482, 7.781], [2.44, 6.328, 3.348], [0.65, 1.794, 2.636], [9.522, 6.837, 5.699], [10.046, 2.072, 8.182], [4.465, 5.605, 8.002], [9.975, 4.402, 6.598], [2.758, 7.311, 9.573], [5.333, 10.249, 3.388], [3.18, 10.288, 10.285], [6.167, 10.173, 10.506], [3.295, 1.125, 7.08], [4.163, 9.711, 6.005], [8.516, 0.682, 6.421], [8.126, 0.72, 1.144], [4.728, 0.76, 1.136], [4.883, 7.886, 3.891], [2.095, 1.602, 0.858], [0.894, 8.488, 10.333]], "O": [[9.867, 10.13, 8.229], [3.925, 2.007, 9.899], [10.697, 1.007, 0.359], [0.03, 2.553, 5.056], [7.55, 0.838, 8.879], [8.811, 10.19, 10.295], [2.571, 3.708, 2.937], [9.671, 4.602, 0.675], [0.31, 7.178, 1.829], [8.979, 2.562, 3.092], [4.483, 8.849, 1.199], [9.345, 4.566, 9.105], [6.341, 1.829, 2.989], [0.598, 3.45, 10.036], [5.925, 1.182, 6.596], [1.574, 4.689, 5.321], [0.606, 8.075, 4.378], [3.148, 7.537, 6.443], [0.098, 4.407, 3.245], [1.336, 3.25, 7.456], [0.568, 6.001, 10.059], [4.652, 5.839, 10.766], [8.624, 7.032, 0.738], [6.492, 2.124, 10.625], [3.578, 1.444, 3.361], [6.877, 8.284, 2.105], [9.123, 8.207, 3.353], [6.924, 4.848, 0.695], [7.735, 9.005, 8.561], [0.558, 0.417, 6.726], [1.831, 8.954, 2.13], [4.325, 5.565, 5.14], [6.835, 9.502, 5.432], [8.219, 0.146, 3.762], [4.982, 5.657, 2.469], [5.367, 7.865, 9.259], [5.352, 10.213, 8.118], [7.645, 3.071, 7.49], [1.529, 1.107, 9.097], [9.546, 9.523, 5.435], [8.155, 5.834, 2.738], [4.691, 3.512, 1.038], [10.297, 9.657, 1.424]], "Si": [[5.009, 0.858, 2.813], [2.374, 2.143, 2.516], [0.658, 2.505, 8.733], [9.947, 8.113, 4.751], [6.187, 9.237, 9.071], [7.312, 1.459, 7.377], [8.36, 5.437, 1.148], [1.645, 4.816, 3.671], [4.985, 2.182, 0.193], [5.295, 9.312, 4.837], [4.323, 6.58, 9.356], [8.201, 10.409, 5.235], [9.146, 3.53, 7.861], [8.224, 7.438, 2.305], [5.328, 5.007, 1.02], [2.717, 1.01, 10.325], [10.523, 4.73, 10.229], [2.007, 0.225, 7.421], [4.645, 0.21, 6.981], [0.567, 8.628, 1.057], [5.41, 8.771, 2.511], [4.631, 10.198, 0.298], [1.384, 7.632, 3.03], [0.551, 3.69, 6.1], [10.537, 2.825, 3.488], [7.895, 1.358, 2.738], [9.535, 10.844, 0.665], [2.352, 8.996, 9.459], [7.206, 0.633, 10.52], [3.96, 6.151, 6.595], [9.972, 0.543, 7.311], [4.172, 6.357, 3.694]]}}, "notes_on_the_results": {"known_limit": "Over the 6 cells of amorphous Si₈₇B₁₃ oxynitride with 31% N, 6 of the 29 B atoms have only two neighbours. The learned potential's fast quench often leaves such atoms, so boron's coordination here, and the properties that depend on it, needn't be a real glass's."}, "run_times": ["melt and quench on the learned potential PET-MAD-S 1.6, 6 runs (96 to 102 atoms): 3,687 to 8,559 s each on 4 vCPUs (AMD EPYC, Intel Xeon).", "r²SCAN+rVV10 relaxation in VASP, 6 runs (96 to 102 atoms): 210 to 412 s each on 16 vCPUs (AMD EPYC, Intel Xeon).", "r²SCAN response to a field in VASP, 4 runs (99 to 102 atoms): 653 to 854 s each on 16 vCPUs (Intel Xeon).", "r²SCAN+rVV10 force constants in VASP, 4 runs (99 to 102 atoms): 347 to 502 s each on 16 vCPUs (AMD EPYC, Intel Xeon).", "r²SCAN+rVV10 elastic constants in VASP, 6 runs (96 to 102 atoms): 487 to 1,178 s each on 16 vCPUs (AMD EPYC, Intel Xeon).", "HSE06 levels in VASP, 4 runs (99 to 102 atoms): 84 to 120 s each on 16 vCPUs (Intel Xeon).", "r²SCAN optical spectrum in VASP, 4 runs (99 to 102 atoms): 360 to 635 s each on 16 vCPUs (AMD EPYC, Intel Xeon).", "r²SCAN response to a field in VASP (again, by damped steps, as the Born charges had missed their sum rule), 2 runs (99 atoms): 1,959 to 2,330 s each on 16 vCPUs (AMD EPYC)."]}